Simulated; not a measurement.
{"formula": "Sr2OsO5", "space_group": "Pnma", "property": "Bader charges", "method": {"name": "r²SCAN, with Bader's analysis of the density", "program": "our DFT code", "known_error": "In our tests on over 100 crystals, our DFT code's and VASP's mean charges of an element differed by 0.01 e in the median, and by about 0.3 e at most, in perchlorates, where our DFT code's match a calculation with all the electrons."}, "notes": ["Sites are numbered by element in the order of the structure's list, and are given only where an element's atoms differ by 0.05 e or more.", "A range is over the atoms of one site, which the magnetic order or its distortion makes unlike.", "A Bader charge is not an oxidation state: in a salt it's usually smaller, and in an alloy it also counts how the atoms share the space.", "Our own script averages the atoms' charges, and gives any maximum of the density on a bond between two like atoms of a non-metal or metalloid to those atoms.", "The values leave out spin–orbit coupling.", "The remaining notes are on the crystal's structure and ground state.", "The ground state's band edges weren't searched for again with spin–orbit coupling, so its gap with that may be too wide. The ground state's two gaps alone don't show whether spin–orbit coupling has inverted the bands.", "The magnetic orders were compared without spin–orbit coupling, which is strong on Os, and can change which is lowest.", "r²SCAN can choose the wrong magnetic order, or give one to a crystal that really has none."], "caution": "The crystal's structure or ground state is in some doubt; see the notes after the results.", "values": {"mean_charges_e": {"Sr": 1.64, "Os": 2.52, "O": -1.16}, "charges_of_unlike_sites_e": {"O1": {"from": -1.2, "to": -1.15}, "O2": -1.28, "O3": -1.16, "O4": -1.1}, "mean_basin_volumes_Å3": {"Sr": 16.2, "Os": 9.8, "O": 13.2}}, "structure": {"cell": {"a": 7.198, "b": 5.419, "c": 11.087}, "sites": [["Sr", "4c", 0.0121, 0.25, 0.219], ["Sr", "4c", 0.3396, 0.25, 0.9169], ["Os", "4c", 0.3253, 0.25, 0.561], ["O", "4a", 0, 0, 0], ["O", "4c", 0.2151, 0.25, 0.3969], ["O", "4c", 0.4618, 0.25, 0.7064], ["O", "8d", 0.1678, 0.0019, 0.611]], "relaxed_in": "r²SCAN", "starting_structure": "a calculated one from the Materials Cloud three-dimensional crystals database, as copied in the data set Massive Atomic Diversity"}, "ground_state": {"method": "r²SCAN", "program": "our DFT code", "energy_above_hull_meV_per_atom": 18, "magnetic_order": "antiferromagnetic"}, "notes_on_the_results": {"notes": ["The remaining notes are on the crystal's structure and ground state.", "The crystal lies 18 meV per atom above another structure of this formula, one from our own calculations in space group C2/m.", "In its magnetic order, a distortion strains the crystal by up to 0.2% and shifts atoms by up to 0.06 Å, which is averaged out in the structure that is given.", "Without a U, the gap in r²SCAN of a compound with moments on an open d shell can be several times too narrow."]}, "run_times": {"this_property": ["Our DFT code, r²SCAN single point with Bader charges (64 atoms, 48 k-points, spin-polarised): 3.9 min on 16 vCPUs (AMD EPYC)."]}}